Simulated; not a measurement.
{"title": "Selective deposition: binding and first reactions of Si(OH)(OtBu)₃ [tris(tert-butoxy)(hydroxy)silane] on methylated amorphous SiO₂ (a model of SiOCH), with 2.8 Si–CH₃ and 1.4 OH per nm²", "notation": "A star marks what is bound to the surface. OH is hydroxo and OtBu is tert-butoxo.", "series": [{"series": "Selective deposition: Si(OH)(OtBu)₃ [tris(tert-butoxy)(hydroxy)silane] on each surface", "what_changes": "the surface"}, {"series": "Selective deposition: each precursor on methylated amorphous SiO₂ (a model of SiOCH), with 2.8 Si–CH₃ and 1.4 OH per nm²", "what_changes": "the precursor"}], "method": {"slab": "The slab was cut from a glass that the learned potential PET-MAD-S 1.6 quenched from the melt, and that r²SCAN+rVV10 relaxed to zero stress. Its lower part is held, and the cut bonds there are capped with H or OH. That potential chose which silanols to condense, and CH₃ then took the place of four of the six OH that were left. One OH lies in the open, and the other is sheltered, on a Si that also bears a CH₃. r²SCAN+rVV10 relaxed that, and found none of a learned potential's annealed forms lower. For this record DFT relaxed all but the 34 held atoms of the slab's 109 (Si₂₉C₄H₂₀O₅₆), in a periodic cell of 12.05 by 12.04 Å at 91° (1.45 nm²) that is 35 Å high.", "dft": "Plane-wave PAW DFT, with a cutoff of 540 eV (around which the plane waves fade out), the Γ point alone, Gaussian smearing of 0.01 eV and a dipole correction. Each gas is one molecule in a box, at the same cutoff. Structures were converged on r²SCAN+rVV10's own forces, to 0.03 eV/Å unless a doubt says otherwise, by our optimiser, in which a learned potential only chooses the next point. Each energy is then a single point with a search for lower electronic states, magnetic ones included. The values in HSE06-D3(BJ), optB88-vdW, rev-vdW-DF2 and ωB97M-V are such single points on r²SCAN+rVV10's structures, and not those methods' own minima or saddles.", "search_for_poses": "Poses of the whole molecule were proposed by the learned potential PET-MAD-S 1.6.0 and another learned potential, from 240 starts and by brief heating. DFT relaxed 7 of the lowest. The bound state is the lowest that stayed whole, of those and of the reactions' own starts, and a lower one may exist.", "search_for_reactions": "The sorts of reaction were chosen by rule, from the molecule's groups and the face's sites. Each was searched with the potential PET-MAD (PET-MAD-S 1.6, learned from r²SCAN without spin), with D3(BJ) added, from many docked starts at a few sites of each kind and from the lowest poses, by climbing from half-made bonds and by driving them. A second search with a learned potential proposed further paths. DFT followed the likeliest paths of the likeliest sorts, going by their tops and by how firmly their products are held. A product is its own path's, and a lower one may lie at another site. A saddle has a negative curvature in DFT, and was followed down on both sides. No barrier was searched for between the gas, the bound state and a path's own start. A lower path, or another reaction altogether, may exist.", "warnings": "The optimiser's points go through the program's interface for dynamics, which can warn of a trajectory's energy whenever the search jumps to an unrelated structure. A real change of electronic state at a given structure shows against its single point, and is then listed as a doubt.", "states": "All of these are r²SCAN+rVV10's, unless a key names another method. An atom's number is its place in the cell, and a bonded neighbour is any atom within about 1.3 times the sum of the covalent radii, which at a saddle can be a mere contact. Energies count from the surface before the step, with any arriving gas far away. An imaginary wavenumber is from DFT's curvature along a direction that the optimiser's model gave, so its size is a lower limit. A slab's gap and edges are those of the whole thin slab at its k-points, surface states and underside included, so they aren't the material's own. Where a molecule has no bound empty level, its LUMO is a state of its box. The dipole is the whole cell's, and is positive where its positive end is on top. Lists of vibrations hold the other atoms still, and so can give a smaller imaginary one. Positions are those of the molecule and the atoms that hold it, with the vacuum along +z."}, "known_errors": ["This method's transition states missed our check against measurements: r²SCAN+rVV10 put 18 of 19, mostly of small molecules on silicon and metals, lower against the gas than experiments do, and was off by 0.38 eV on average (76% of their mean size, or 3.7 decades in a rate at 250 °C), and rev-vdW-DF2 by 0.30 eV (59%). A second check judged r²SCAN+rVV10's mean errors by pass marks that we fixed beforehand. Its measurements are mostly of small molecules, and its desorptions mostly of weakly bound ones, near 200 K. The 55 free-energy barriers to desorption from metals were 22% off, mostly too high, which passes, but is no better than guessing one value for all (rev-vdW-DF2 was 30% off, mostly too low, and misses). Without Au and Ag r²SCAN+rVV10's error is 32%, which would miss. The 31 on bare oxides and graphite were 18% off, which passes (rev-vdW-DF2 was 29% off, and misses). The 20 prefactors of desorption were 1.5 decades off, mostly too high, which only just passes, but is no better than guessing one value for all. The 16 free-energy barriers to a first reaction on metals were 26% off, mostly too low, which misses (rev-vdW-DF2 was 26% off, mostly too low, and misses). The 14 free-energy barriers to a layer's decomposition on metals were 51% off, mostly too high, which misses, and is no better than guessing one value for all (rev-vdW-DF2 was 50% off, and misses). The worst was four times too high, in a perfect layer that left its fragments no free site, and 3 more layers gave no value. The 10 chances that a precursor reacts at a collision were 4.2 decades off, too high in 8, which misses, and is no better than guessing one value for all (rev-vdW-DF2 was 4.0 decades off, too high in 8, and misses). About half of those references are our estimates from the dose that saturates a face, whereas the calculation is for its best site. The 12 chances that H₂ or CH₄ reacts at a collision with a metal were 1.6 decades off, too high in 12, which passes (rev-vdW-DF2 was 1.0 decades off, too high in 10, and passes). The 43 full layers' densities were 27% off, which misses. On metals the outcome was right for 42 of 43 molecules that react on heating, and 18 of 27 that leave whole, which misses. Another 5 of its slowest cases hadn't ended. No rate was checked for a precursor of Mo, Ru or Hf, on a native oxide, or for any precursor on a layer.", "In r²SCAN+rVV10, 39 bound states moved by 0.02 eV on average (1% of the binding), and by 0.2 eV at most. The tops of 34 fastest reactions moved by 0.11 eV (11% of the barrier): four were lower by 0.1 to 0.5 eV, and three were higher, the worst by 0.8 and 1.2 eV. Once a slower reaction's top fell by 0.5 eV, which made it the fastest. Both searches share their potentials and their rules for sites, so they can miss the same path.", "Outside the rates, energies are electronic ones, extrapolated to no smearing, with no zero-point, thermal or entropy terms and no spin–orbit coupling. They hold for this slab and coverage, and the slab's size wasn't varied for this case.", "The face is one ideal slab, without steps, defects or impurities other than any that its description names, and it carries one such molecule in each cell.", "These are calculated steps on ideal slabs, and no forecast of whether or where a film grows, even where the methods agree. A rule that we built on such steps called 22 of 50 published cases of selective deposition rightly (44%), where always saying “no selectivity” gets 25.", "The SiOCH slab may not be in its lowest form. "], "doubts": ["This is one patch of 1.5 nm² of one glass, whose sites differ from each other and from other patches'. It has strained small rings, and hollows about 5 Å deep. Its methyls are all on top, where a real low-k film also has them inside, and often pores."], "binding": {"value": {"quantity": "adsorption energy, which is negative where it binds. With its sign turned it's the barrier to desorption, if none lies in the way of adsorption", "eV": {"r²SCAN+rVV10": -1.09, "HSE06-D3(BJ)": -1.19, "optB88-vdW": -1.37, "rev-vdW-DF2": -0.99, "ωB97M-V": -1.14}, "agreement": "The slab's 5 methods with dispersion agree on the sign, and span 0.38 eV, or 35% of r²SCAN+rVV10's value."}, "relaxed_poses_above_the_lowest_in_r²SCAN+rVV10_eV": "0.00, 0.02, 0.02, 0.03, 0.08, 0.14, 0.31. These are the relaxations' own energies, before any search for a lower magnetic state.", "held_by": "1 hydrogen bond between its O and the face's H and 1 hydrogen bond between its H and the face's O", "shortest_distances_Å": {"its O to the face's H": 1.7, "its H to the face's O": 1.88}, "states": {"the surface alone": {"bonded_neighbours_Å": {"O73": "Si75 1.61, Si67 1.63", "H107": "O106 0.96"}, "bader_charges_e": {"O73": -1.67, "H107": 0.61}, "gap_eV": {"r²SCAN+rVV10": 6.29, "HSE06-D3(BJ)": 7.33}, "band_edges_from_the_vacuum_eV": {"r²SCAN+rVV10": {"highest_filled": -7.73, "lowest_empty": -1.43}, "HSE06-D3(BJ)": {"highest_filled": -8.57, "lowest_empty": -1.24}}, "dipole_e_Å": -0.13}, "the free molecule": {"bonded_neighbours_Å": {"Si110": "O131 1.62, O117 1.62, O145 1.62, O111 1.64", "H112": "O111 0.96", "O117": "C114 1.44, Si110 1.62"}, "bader_charges_e": {"Si110": 3.33, "H112": 0.59, "O117": -1.43}, "homo_lumo_gap_eV": {"r²SCAN+rVV10": 6.26, "HSE06-D3(BJ)": 6.79}}, "the bound molecule": {"bonded_neighbours_Å": {"O73": "Si75 1.62, Si67 1.64", "H107": "O106 0.98", "Si110": "O145 1.62, O131 1.62, O111 1.63, O117 1.65", "H112": "O111 0.97", "O117": "C114 1.46, Si110 1.65"}, "bader_charges_e": {"O73": -1.67, "H107": 0.67, "Si110": 3.33, "H112": 0.63, "O117": -1.41, "sum over the atoms from the gas": 0.03}, "gap_eV": {"r²SCAN+rVV10": 5.18, "HSE06-D3(BJ)": 6.19}, "dipole_e_Å": 0.05}}, "vibrations": {"method": "r²SCAN+rVV10, harmonic, with imaginary wavenumbers written as negative", "moving_atoms": "C12H29O5Si", "zero_point_energy_less_the_reactants_eV": 0.06, "wavenumbers_per_cm": [3696, 3212, 3128, 3127, 3125, 3117, 3116, 3113, 3111, 3110, 3107, 3106, 3104, 3102, 3101, 3100, 3099, 3096, 3094, 3092, 3031, 3030, 3026, 3024, 3023, 3021, 3020, 3020, 3017, 1515, 1512, 1509, 1497, 1495, 1494, 1492, 1490, 1488, 1481, 1479, 1478, 1476, 1475, 1472, 1462, 1461, 1459, 1414, 1409, 1407, 1387, 1386, 1381, 1381, 1380, 1375, 1269, 1268, 1265, 1261, 1260, 1254, 1213, 1198, 1194, 1074, 1063, 1054, 1050, 1050, 1047, 1046, 1040, 1008, 976, 962, 958, 956, 953, 923, 920, 919, 918, 918, 918, 912, 903, 834, 827, 803, 739, 704, 685, 628, 564, 538, 515, 498, 482, 474, 469, 455, 426, 424, 407, 390, 369, 362, 352, 346, 344, 327, 320, 311, 309, 306, 286, 279, 270, 264, 261, 258, 230, 221, 213, 209, 154, 141, 118, 104, 84, 82, 79, 67, 55, 53, 43, 40, 36, 22, 18]}, "positions_Å": "Si67 15.59 -1.75 13.96; O73 14.51 -2.56 14.89; Si75 13.37 -3.58 14.32; O106 11.27 0.99 15.78; H107 11.52 0.39 16.52; Si110 13.58 -0.70 18.08; O111 13.95 -2.22 17.65; H112 14.26 -2.33 16.74; C113 9.67 -0.17 18.55; C114 10.82 -1.17 18.45; C115 11.14 -1.76 19.82; C116 10.51 -2.27 17.45; O117 11.96 -0.42 17.95; H118 8.78 -0.67 18.93; H119 9.44 0.25 17.58; H120 9.94 0.64 19.23; H121 10.26 -2.27 20.21; H122 11.94 -2.50 19.74; H123 11.44 -0.98 20.52; H124 11.35 -2.97 17.37; H125 9.62 -2.83 17.76; H126 10.32 -1.86 16.46; C127 15.29 -0.09 21.57; C128 15.06 -1.06 20.42; C129 16.33 -1.25 19.61; C130 14.57 -2.40 20.95; O131 14.00 -0.47 19.63; H132 15.62 0.88 21.18; H133 14.36 0.07 22.12; H134 16.05 -0.47 22.25; H135 16.69 -0.30 19.22; H136 16.17 -1.93 18.77; H137 17.11 -1.67 20.25; H138 15.32 -2.86 21.59; H139 14.37 -3.09 20.12; H140 13.65 -2.27 21.53; C141 14.53 2.19 15.61; C142 14.54 1.73 17.06; C143 15.92 1.93 17.67; C144 13.48 2.46 17.88; O145 14.28 0.30 17.02; H146 15.29 1.65 15.04; H147 13.55 2.00 15.16; H148 14.74 3.26 15.54; H149 16.66 1.33 17.14; H150 16.21 2.99 17.60; H151 15.92 1.66 18.72; H152 13.46 2.07 18.90; H153 12.50 2.35 17.43; H154 13.73 3.52 17.93"}, "reactions": [{"sort": "exchange of its OtBu with the face's O–H", "equation": "O–H* + Si(OH)(OtBu)₃ → O–Si(OH)(OtBu)₂* + tBuOH", "reacting_bonds": {"where_the_path's_search_began": "at an OH bonded to one Si, with that group's own hydrogen", "bonds_to_form": ["H107–O145", "Si110–O106"], "bonds_to_break": ["O106–H107", "Si110–O145"]}, "outcome": "One saddle was found on the path. The product has a lower form, which a learned potential found and DFT relaxed, and the way to it wasn't calculated.", "values": [{"quantity": "barrier, from the bound molecule to the highest saddle", "eV": {"r²SCAN+rVV10": 1.18, "HSE06-D3(BJ)": 1.25, "optB88-vdW": 1.12, "rev-vdW-DF2": 1.15, "ωB97M-V": 1.19}, "agreement": "The slab's 5 methods with dispersion span 0.13 eV, or 11% of r²SCAN+rVV10's value."}, {"quantity": "energy of the highest saddle, from the reactants apart", "eV": {"r²SCAN+rVV10": 0.1, "HSE06-D3(BJ)": 0.07, "optB88-vdW": -0.24, "rev-vdW-DF2": 0.16, "ωB97M-V": 0.05}, "agreement": "The slab's 5 methods with dispersion disagree on the sign, and span 0.40 eV, about a value near zero."}, {"quantity": "reaction energy with all the products on the surface, from the reactants apart", "eV": {"r²SCAN+rVV10": -1.12, "HSE06-D3(BJ)": -1.22, "optB88-vdW": -1.44, "rev-vdW-DF2": -0.97, "ωB97M-V": -1.24}, "agreement": "The slab's 5 methods with dispersion agree on the sign, and span 0.47 eV, or 42% of r²SCAN+rVV10's value."}, {"quantity": "reaction energy with the by-product in the gas, from the reactants apart", "eV": {"r²SCAN+rVV10": -0.55, "HSE06-D3(BJ)": -0.67, "optB88-vdW": -0.69, "rev-vdW-DF2": -0.49, "ωB97M-V": -0.6}, "agreement": "The slab's 5 methods with dispersion agree on the sign, and span 0.20 eV, or 36% of r²SCAN+rVV10's value."}, {"quantity": "the same, with the product in its settled form", "eV": {"r²SCAN+rVV10": -0.7, "HSE06-D3(BJ)": -0.87, "optB88-vdW": -0.88, "rev-vdW-DF2": -0.65, "ωB97M-V": -0.75}, "agreement": "The slab's 5 methods with dispersion agree on the sign, and span 0.23 eV, or 33% of r²SCAN+rVV10's value."}, {"quantity": "desorption energy of the by-product, which includes the surface's relaxation afterwards, with no barrier searched for", "eV": {"r²SCAN+rVV10": 0.57, "HSE06-D3(BJ)": 0.54, "optB88-vdW": 0.75, "rev-vdW-DF2": 0.48, "ωB97M-V": 0.64}, "agreement": "The slab's 5 methods with dispersion agree on the sign, and span 0.27 eV, or 47% of r²SCAN+rVV10's value."}], "states": [{"state": "the path's start", "is": "a minimum", "energy_eV": -1.06, "lengths_Å": {"H107–O145": 1.69, "Si110–O106": 3.46, "O106–H107": 0.98, "Si110–O145": 1.64}, "bonded_neighbours_Å": {"O106": "H107 0.98, Si71 1.60", "H107": "O106 0.98", "Si110": "O117 1.62, O131 1.62, O111 1.63, O145 1.64", "O145": "C142 1.46, Si110 1.64"}, "bader_charges_e": {"O106": -1.51, "H107": 0.66, "Si110": 3.33, "O145": -1.41, "sum over the atoms from the gas": 0.03}, "gap_eV": {"r²SCAN+rVV10": 5.33, "HSE06-D3(BJ)": 6.34}, "dipole_e_Å": 0.08}, {"state": "the saddle", "is": "a saddle", "energy_eV": 0.1, "lengths_Å": {"H107–O145": 1.06, "Si110–O106": 2.14, "O106–H107": 1.41, "Si110–O145": 1.78}, "angles_deg": {"O106–H107–O145": 132, "Si110–O145–H107": 90, "H107–O106–Si110": 68, "O145–Si110–O106": 70}, "imaginary_wavenumber_per_cm": 212, "bonded_neighbours_Å": {"O106": "Si71 1.59, Si110 2.14", "H107": "O145 1.06", "Si110": "O117 1.62, O111 1.63, O131 1.65, O145 1.78, O106 2.14", "O145": "H107 1.06, C142 1.50, Si110 1.78"}, "bader_charges_e": {"O106": -1.58, "H107": 0.65, "Si110": 3.32, "O145": -1.31}, "gap_eV": {"r²SCAN+rVV10": 5.15, "HSE06-D3(BJ)": 6.16}, "dipole_e_Å": 0.17}, {"state": "the path's end", "is": "a minimum", "energy_eV": -1.12, "lengths_Å": {"H107–O145": 0.97, "Si110–O106": 1.64, "O106–H107": 2.86, "Si110–O145": 3.7}, "bonded_neighbours_Å": {"O106": "Si71 1.62, Si110 1.64", "H107": "O145 0.97", "Si110": "O117 1.61, O111 1.63, O131 1.63, O106 1.64", "O145": "H107 0.97, C142 1.43"}, "bader_charges_e": {"O106": -1.68, "H107": 0.6, "Si110": 3.33, "O145": -1.16}, "gap_eV": {"r²SCAN+rVV10": 4.65, "HSE06-D3(BJ)": 5.71}, "dipole_e_Å": 0.18}, {"state": "the surface after the step", "is": "a minimum", "lengths_Å": {"Si110–O106": 1.64}, "bonded_neighbours_Å": {"O106": "Si71 1.61, Si110 1.64", "Si110": "O117 1.61, O131 1.62, O111 1.63, O106 1.64"}, "bader_charges_e": {"O106": -1.68, "Si110": 3.34}, "gap_eV": {"r²SCAN+rVV10": 5.35, "HSE06-D3(BJ)": 6.38}, "band_edges_from_the_vacuum_eV": {"r²SCAN+rVV10": {"highest_filled": -6.61, "lowest_empty": -1.27}, "HSE06-D3(BJ)": {"highest_filled": -7.44, "lowest_empty": -1.06}}, "dipole_e_Å": -0.02}, {"state": "the leaving gas", "is": "a molecule of C₄H₁₀O", "lengths_Å": {"H107–O145": 0.96}, "bonded_neighbours_Å": {"H107": "O145 0.96", "O145": "H107 0.96, C142 1.44"}, "bader_charges_e": {"H107": 0.55, "O145": -1.11}, "homo_lumo_gap_eV": {"r²SCAN+rVV10": 6.24, "HSE06-D3(BJ)": 6.83}}, {"state": "the settled product", "bonded_neighbours_Å": {"O106": "Si71 1.59, Si110 1.63", "Si110": "O131 1.61, O117 1.62, O106 1.63, O111 1.63"}, "bader_charges_e": {"O106": -1.68, "Si110": 3.34}, "gap_eV": {"r²SCAN+rVV10": 5.42, "HSE06-D3(BJ)": 6.47}, "dipole_e_Å": -0.03}], "vibrations_at_its_top": {"method": "r²SCAN+rVV10, harmonic, with imaginary wavenumbers written as negative", "moving_atoms": "C12H29O6Si", "zero_point_energy_less_the_reactants_eV": 0.02, "wavenumbers_per_cm": [3774, 3158, 3146, 3128, 3126, 3123, 3122, 3119, 3107, 3105, 3103, 3101, 3101, 3099, 3097, 3094, 3092, 3091, 3088, 3041, 3028, 3027, 3025, 3023, 3021, 3019, 3018, 3014, 2419, 1512, 1510, 1508, 1496, 1492, 1491, 1488, 1487, 1485, 1480, 1477, 1474, 1473, 1471, 1470, 1460, 1458, 1455, 1419, 1406, 1404, 1395, 1390, 1380, 1377, 1375, 1374, 1299, 1272, 1261, 1258, 1254, 1248, 1228, 1204, 1199, 1136, 1086, 1060, 1053, 1051, 1046, 1044, 1043, 1039, 1027, 968, 953, 947, 932, 931, 924, 916, 912, 911, 907, 890, 853, 846, 816, 803, 794, 737, 681, 648, 613, 599, 568, 509, 506, 478, 470, 463, 454, 434, 425, 404, 397, 375, 370, 361, 359, 348, 342, 331, 320, 308, 301, 297, 289, 277, 274, 251, 243, 236, 226, 221, 215, 202, 184, 151, 130, 126, 97, 91, 87, 85, 80, 71, 61, 49, 38, 28, 18, -221]}, "positions_Å": {"the saddle": "Si71 10.33 0.72 14.53; O106 11.23 0.85 15.84; H107 12.61 1.08 15.84; Si110 12.25 -0.45 17.19; O111 11.47 -1.60 16.32; H112 11.77 -2.50 16.46; C113 10.08 2.17 18.47; C114 10.20 0.69 18.83; C115 10.12 0.52 20.35; C116 9.11 -0.14 18.16; O117 11.50 0.22 18.47; H118 9.12 2.56 18.81; H119 10.16 2.30 17.39; H120 10.87 2.73 18.96; H121 9.17 0.89 20.73; H122 10.22 -0.53 20.62; H123 10.93 1.08 20.83; H124 9.25 -1.20 18.39; H125 8.13 0.16 18.54; H126 9.13 -0.02 17.08; C127 13.66 -1.40 20.31; C128 13.53 -2.19 19.01; C129 14.77 -3.05 18.77; C130 12.29 -3.08 19.06; O131 13.49 -1.27 17.92; H132 14.56 -0.78 20.28; H133 12.79 -0.76 20.45; H134 13.75 -2.08 21.16; H135 15.66 -2.41 18.72; H136 14.68 -3.58 17.82; H137 14.90 -3.77 19.58; H138 12.34 -3.75 19.91; H139 12.22 -3.70 18.16; H140 11.38 -2.48 19.15; C141 14.85 2.35 15.62; C142 14.46 1.56 16.85; C143 15.63 0.76 17.38; C144 13.83 2.43 17.92; O145 13.41 0.61 16.35; H146 15.30 1.71 14.87; H147 13.98 2.85 15.18; H148 15.57 3.12 15.89; H149 15.97 0.03 16.64; H150 16.45 1.45 17.59; H151 15.37 0.23 18.29; H152 13.53 1.83 18.78; H153 12.96 2.96 17.54; H154 14.57 3.17 18.26", "the surface after the step": "Si71 10.30 0.69 14.51; O106 11.18 0.75 15.85; Si110 11.60 -0.22 17.10; O111 10.94 -1.69 16.88; H112 11.38 -2.38 16.37; C113 9.70 2.34 18.60; C114 9.78 0.86 18.96; C115 9.79 0.68 20.47; C116 8.65 0.05 18.34; O117 11.05 0.37 18.50; H118 8.77 2.78 18.96; H119 9.74 2.46 17.51; H120 10.54 2.87 19.04; H121 8.87 1.06 20.91; H122 9.88 -0.38 20.73; H123 10.63 1.22 20.91; H124 8.78 -1.01 18.55; H125 7.69 0.37 18.74; H126 8.63 0.18 17.25; C127 14.14 0.90 19.08; C128 14.09 -0.40 18.29; C129 15.46 -0.72 17.72; C130 13.59 -1.56 19.15; O131 13.22 -0.22 17.15; H132 14.48 1.71 18.43; H133 13.16 1.15 19.47; H134 14.84 0.81 19.91; H135 15.79 0.07 17.05; H136 15.43 -1.66 17.16; H137 16.19 -0.82 18.53; H138 14.29 -1.74 19.97; H139 13.52 -2.47 18.55; H140 12.61 -1.34 19.57"}}, {"sort": "condensation of its O–H with the face's O–H group", "equation": "OH* + Si(OH)(OtBu)₃ → C₁₂H₂₇O₄Si* + H₂O", "reacting_bonds": {"where_the_path's_search_began": "in place of an OH bonded to one Si, with the molecule's hydrogen going straight to the OH", "bonds_to_form": ["H112–O106", "Si71–O111"], "bonds_to_break": ["O111–H112", "Si71–O106"]}, "outcome": "One saddle was found on the path. The product has a lower form, which a learned potential found and DFT relaxed, and the way to it wasn't calculated.", "values": [{"quantity": "barrier, from the bound molecule to the highest saddle", "eV": {"r²SCAN+rVV10": 1.49, "HSE06-D3(BJ)": 1.57, "optB88-vdW": 1.52, "rev-vdW-DF2": 1.46, "ωB97M-V": 1.52}, "agreement": "The slab's 5 methods with dispersion span 0.11 eV, or 7% of r²SCAN+rVV10's value."}, {"quantity": "energy of the highest saddle, from the reactants apart", "eV": {"r²SCAN+rVV10": 0.4, "HSE06-D3(BJ)": 0.38, "optB88-vdW": 0.15, "rev-vdW-DF2": 0.47, "ωB97M-V": 0.38}, "agreement": "The slab's 5 methods with dispersion agree on the sign, and span 0.32 eV, or 80% of r²SCAN+rVV10's value."}, {"quantity": "reaction energy with all the products on the surface, from the reactants apart", "eV": {"r²SCAN+rVV10": -0.9, "HSE06-D3(BJ)": -0.99, "optB88-vdW": -1.19, "rev-vdW-DF2": -0.76, "ωB97M-V": -1.03}, "agreement": "The slab's 5 methods with dispersion agree on the sign, and span 0.43 eV, or 48% of r²SCAN+rVV10's value."}, {"quantity": "reaction energy with the by-product in the gas, from the reactants apart", "eV": {"r²SCAN+rVV10": -0.56, "HSE06-D3(BJ)": -0.74, "optB88-vdW": -0.84, "rev-vdW-DF2": -0.49, "ωB97M-V": -0.71}, "agreement": "The slab's 5 methods with dispersion agree on the sign, and span 0.35 eV, or 62% of r²SCAN+rVV10's value."}, {"quantity": "the same, with the product in its settled form", "eV": {"r²SCAN+rVV10": -0.67, "HSE06-D3(BJ)": -0.87, "optB88-vdW": -0.99, "rev-vdW-DF2": -0.62, "ωB97M-V": -0.82}, "agreement": "The slab's 5 methods with dispersion agree on the sign, and span 0.37 eV, or 55% of r²SCAN+rVV10's value."}, {"quantity": "desorption energy of the by-product, which includes the surface's relaxation afterwards, with no barrier searched for", "eV": {"r²SCAN+rVV10": 0.34, "HSE06-D3(BJ)": 0.26, "optB88-vdW": 0.35, "rev-vdW-DF2": 0.27, "ωB97M-V": 0.33}, "agreement": "The slab's 5 methods with dispersion agree on the sign, and span 0.09 eV, or 26% of r²SCAN+rVV10's value."}], "states": [{"state": "the saddle", "is": "a saddle", "energy_eV": 0.4, "lengths_Å": {"H112–O106": 1.15, "Si71–O111": 1.87, "O111–H112": 1.28, "Si71–O106": 1.81}, "angles_deg": {"O111–H112–O106": 127, "Si71–O106–H112": 82, "H112–O111–Si71": 76, "O106–Si71–O111": 73}, "imaginary_wavenumber_per_cm": 959, "bonded_neighbours_Å": {"Si71": "O78 1.63, O66 1.66, O65 1.67, O106 1.81, O111 1.87", "O106": "H107 0.96, H112 1.15, Si71 1.81", "O111": "Si110 1.65, Si71 1.87", "H112": "O106 1.15"}, "bader_charges_e": {"Si71": 3.36, "O106": -1.35, "O111": -1.58, "H112": 0.64}, "gap_eV": {"r²SCAN+rVV10": 5.42, "HSE06-D3(BJ)": 6.39}, "dipole_e_Å": 0.29}, {"state": "the path's end", "is": "a minimum", "energy_eV": -0.9, "lengths_Å": {"H112–O106": 0.97, "Si71–O111": 1.62, "O111–H112": 2.06, "Si71–O106": 3.81}, "bonded_neighbours_Å": {"Si71": "O78 1.61, O65 1.62, O111 1.62, O66 1.64", "O106": "H107 0.96, H112 0.97", "O111": "Si71 1.62, Si110 1.66", "H112": "O106 0.97"}, "bader_charges_e": {"Si71": 3.36, "O106": -1.17, "O111": -1.68, "H112": 0.59}, "gap_eV": {"r²SCAN+rVV10": 5.42, "HSE06-D3(BJ)": 6.44}, "dipole_e_Å": 0.16}, {"state": "the surface after the step", "is": "a minimum", "lengths_Å": {"Si71–O111": 1.61}, "bonded_neighbours_Å": {"Si71": "O111 1.61, O78 1.61, O65 1.62, O66 1.65", "O111": "Si71 1.61, Si110 1.64"}, "bader_charges_e": {"Si71": 3.36, "O111": -1.68}, "gap_eV": {"r²SCAN+rVV10": 5.33, "HSE06-D3(BJ)": 6.34}, "band_edges_from_the_vacuum_eV": {"r²SCAN+rVV10": {"highest_filled": -6.4, "lowest_empty": -1.07}, "HSE06-D3(BJ)": {"highest_filled": -7.21, "lowest_empty": -0.87}}, "dipole_e_Å": 0.14}, {"state": "the settled product", "bonded_neighbours_Å": {"Si71": "O111 1.60, O78 1.61, O65 1.62, O66 1.65", "O111": "Si71 1.60, Si110 1.63"}, "bader_charges_e": {"Si71": 3.37, "O111": -1.69}, "gap_eV": {"r²SCAN+rVV10": 5.24, "HSE06-D3(BJ)": 6.26}, "dipole_e_Å": 0.03}]}, {"sort": "scission of its O–H bond", "equation": "Si(OH)(OtBu)₃ → C₁₂H₂₇O₄Si* + H*, by O–H scission, opening one of the face's Si–O bonds", "reacting_bonds": {"where_the_path's_search_began": "with the molecule's H brought to an O atom bonded to two Si, and its O to a Si atom bonded to four O, across the bond between those", "bonds_to_form": ["H112–O66", "O111–Si71"], "bonds_to_break": ["O111–H112", "O66–Si71"]}, "outcome": "One saddle was found on the path. Another proposed path has a saddle 0.44 eV lower in r²SCAN+rVV10, but was passed over, as its product was poorer or its other stages higher or not found. The product has a lower form, which a learned potential found and DFT relaxed, and the way to it wasn't calculated. The reaction energy is that form's.", "values": [{"quantity": "barrier, from the bound molecule to the highest saddle", "eV": {"r²SCAN+rVV10": 1.5, "HSE06-D3(BJ)": 1.56, "optB88-vdW": 1.52, "rev-vdW-DF2": 1.46, "ωB97M-V": 1.55}, "agreement": "The slab's 5 methods with dispersion span 0.10 eV, or 7% of r²SCAN+rVV10's value."}, {"quantity": "energy of the highest saddle, from the reactants apart", "eV": {"r²SCAN+rVV10": 0.41, "HSE06-D3(BJ)": 0.37, "optB88-vdW": 0.16, "rev-vdW-DF2": 0.47, "ωB97M-V": 0.41}, "agreement": "The slab's 5 methods with dispersion agree on the sign, and span 0.31 eV, or 76% of r²SCAN+rVV10's value."}, {"quantity": "reaction energy with all the products on the surface, from the reactants apart", "eV": {"r²SCAN+rVV10": -1.79, "HSE06-D3(BJ)": -1.87, "optB88-vdW": -2.06, "rev-vdW-DF2": -1.62, "ωB97M-V": -1.87}, "agreement": "The slab's 5 methods with dispersion agree on the sign, and span 0.44 eV, or 25% of r²SCAN+rVV10's value."}], "states": [{"state": "the saddle", "is": "a saddle", "energy_eV": 0.41, "lengths_Å": {"H112–O66": 1.17, "O111–Si71": 1.87, "O111–H112": 1.26, "O66–Si71": 1.9}, "angles_deg": {"O111–H112–O66": 130, "Si71–O66–H112": 80, "H112–O111–Si71": 79, "O66–Si71–O111": 71}, "imaginary_wavenumber_per_cm": 954, "bonded_neighbours_Å": {"O66": "H112 1.17, Si57 1.67, Si71 1.90", "Si71": "O106 1.63, O78 1.64, O65 1.65, O111 1.87, O66 1.90", "O111": "H112 1.26, Si110 1.64, Si71 1.87", "H112": "O66 1.17, O111 1.26"}, "bader_charges_e": {"O66": -1.58, "Si71": 3.34, "O111": -1.59, "H112": 0.66, "sum over the atoms from the gas": -0.07}, "gap_eV": {"r²SCAN+rVV10": 5.82, "HSE06-D3(BJ)": 6.67}, "dipole_e_Å": 0.47}, {"state": "the settled product", "bonded_neighbours_Å": {"O66": "H112 0.97, Si57 1.61", "Si71": "O65 1.60, O78 1.61, O111 1.63, O106 1.64", "O111": "Si71 1.63, Si110 1.65", "H112": "O66 0.97"}, "bader_charges_e": {"O66": -1.48, "Si71": 3.35, "O111": -1.68, "H112": 0.64}, "gap_eV": {"r²SCAN+rVV10": 6.0, "HSE06-D3(BJ)": 6.78}, "dipole_e_Å": 0.57}]}, {"sort": "exchange of its OH with the face's O–H", "equation": "O–H* + Si(OH)(OtBu)₃ → O–Si(OtBu)₃* + H₂O", "reacting_bonds": {"where_the_path's_search_began": "at an OH bonded to one Si, with that group's own hydrogen", "bonds_to_form": ["H107–O111", "Si110–O106"], "bonds_to_break": ["O106–H107", "Si110–O111"]}, "outcome": "One saddle was found on the path.", "values": [{"quantity": "barrier, from the bound molecule to the highest saddle", "eV": {"r²SCAN+rVV10": 1.66, "HSE06-D3(BJ)": 1.73, "optB88-vdW": 1.6, "rev-vdW-DF2": 1.61, "ωB97M-V": 1.65}, "agreement": "The slab's 5 methods with dispersion span 0.13 eV, or 8% of r²SCAN+rVV10's value."}, {"quantity": "energy of the highest saddle, from the reactants apart", "eV": {"r²SCAN+rVV10": 0.58, "HSE06-D3(BJ)": 0.54, "optB88-vdW": 0.23, "rev-vdW-DF2": 0.62, "ωB97M-V": 0.5}, "agreement": "The slab's 5 methods with dispersion agree on the sign, and span 0.39 eV, or 67% of r²SCAN+rVV10's value."}, {"quantity": "reaction energy with all the products on the surface, from the reactants apart", "eV": {"r²SCAN+rVV10": -1.04, "HSE06-D3(BJ)": -1.15, "optB88-vdW": -1.34, "rev-vdW-DF2": -0.88, "ωB97M-V": -1.16}, "agreement": "The slab's 5 methods with dispersion agree on the sign, and span 0.46 eV, or 44% of r²SCAN+rVV10's value."}, {"quantity": "reaction energy with the by-product in the gas, from the reactants apart", "eV": {"r²SCAN+rVV10": -0.66, "HSE06-D3(BJ)": -0.86, "optB88-vdW": -0.98, "rev-vdW-DF2": -0.6, "ωB97M-V": -0.82}, "agreement": "The slab's 5 methods with dispersion agree on the sign, and span 0.38 eV, or 58% of r²SCAN+rVV10's value."}, {"quantity": "desorption energy of the by-product, which includes the surface's relaxation afterwards, with no barrier searched for", "eV": {"r²SCAN+rVV10": 0.38, "HSE06-D3(BJ)": 0.29, "optB88-vdW": 0.36, "rev-vdW-DF2": 0.28, "ωB97M-V": 0.34}, "agreement": "The slab's 5 methods with dispersion agree on the sign, and span 0.10 eV, or 26% of r²SCAN+rVV10's value."}], "states": [{"state": "the saddle", "is": "a saddle", "energy_eV": 0.58, "lengths_Å": {"H107–O111": 0.99, "Si110–O106": 2.5, "O106–H107": 1.99, "Si110–O111": 1.76}, "angles_deg": {"O106–H107–O111": 108, "Si110–O111–H107": 118, "H107–O106–Si110": 63, "O111–Si110–O106": 69}, "imaginary_wavenumber_per_cm": 108, "bonded_neighbours_Å": {"O106": "Si71 1.55", "H107": "O111 0.99", "Si110": "O117 1.59, O145 1.60, O131 1.64, O111 1.76", "O111": "H107 0.99, H112 0.99, Si110 1.76"}, "bader_charges_e": {"O106": -1.6, "H107": 0.68, "Si110": 3.33, "O111": -1.41}, "gap_eV": {"r²SCAN+rVV10": 4.81, "HSE06-D3(BJ)": 5.83}, "dipole_e_Å": 0.05}, {"state": "the path's end", "is": "a minimum", "energy_eV": -1.04, "lengths_Å": {"H107–O111": 0.96, "Si110–O106": 1.63, "O106–H107": 4.1, "Si110–O111": 3.77}, "bonded_neighbours_Å": {"O106": "Si71 1.60, Si110 1.63", "H107": "O111 0.96", "Si110": "O145 1.61, O117 1.62, O106 1.63, O131 1.64", "O111": "H107 0.96, H112 0.97"}, "bader_charges_e": {"O106": -1.69, "H107": 0.57, "Si110": 3.34, "O111": -1.21}, "gap_eV": {"r²SCAN+rVV10": 5.23, "HSE06-D3(BJ)": 6.29}, "dipole_e_Å": 0.01}, {"state": "the surface after the step", "is": "a minimum", "lengths_Å": {"Si110–O106": 1.64}, "bonded_neighbours_Å": {"O106": "Si71 1.60, Si110 1.64", "Si110": "O145 1.61, O131 1.62, O117 1.62, O106 1.64"}, "bader_charges_e": {"O106": -1.69, "Si110": 3.34}, "gap_eV": {"r²SCAN+rVV10": 5.22, "HSE06-D3(BJ)": 6.25}, "band_edges_from_the_vacuum_eV": {"r²SCAN+rVV10": {"highest_filled": -6.41, "lowest_empty": -1.19}, "HSE06-D3(BJ)": {"highest_filled": -7.22, "lowest_empty": -0.97}}, "dipole_e_Å": 0.04}]}], "rates": {"about": "Rates are by transition-state theory, from each named method's energies on r²SCAN+rVV10's structures, with a value for each temperature. The spread is the range of the methods' logarithms. rev-vdW-DF2 and optB88-vdW are close kin, so their agreement shows little. Gases are ideal, with their translation, rigid rotation, symmetry number and spin. Calculated vibrations are r²SCAN+rVV10's harmonic ones, of the whole molecule and of the surface's light atoms that it engages. A small imaginary one counts as real, and any under 50 cm⁻¹ is raised to that. Estimated vibrations come from a rule of ours, which turns a gas's rigid motions into soft vibrations and is fitted to calculated ones, so their prefactors are only typical ones. On 919 calculated states, most of them outside that fit, it misses the free energy's thermal part by 12% on average (about 13-fold in a rate at 280 °C), and by far more with bulky ligands, so it's shifted to match a like calculated state where there is one. Every site is taken to cover 0.2 nm², to match the calculated one, to ignore its neighbours and to trap each molecule that strikes it while it's empty. Desorption follows from that by detailed balance. “At once” marks a constant over kT/h, about 10¹³ s⁻¹, where this theory fails and no spread is given. A reaction's rate is how fast an unreacted site is converted for good, if that were its only reaction. A product can fall back until its by-product leaves, or until a further step uses it up, which is assumed to take a second. Only the time that a site spends unreacted is counted, so a rate can exceed that step's. The rate includes the wait for a molecule, so it can't exceed the collisions, and methods that all reach that limit may still differ on the barrier. Tunnelling, other conformers and a weakly bound molecule's free gliding are left out, so the spread isn't the whole error. These are single steps on an ideal face, and not rates of growth.", "celsius": [150, 250, 350, 450], "gas_pressure_Pa": 10, "log10_collisions_with_a_site_per_second": [4.2, 4.2, 4.1, 4.1], "the_whole_molecule": {"vibrations": "calculated", "entropy_of_adsorption_J_per_mol_K_at_250_C_and_1_bar": -230, "desorption": {"log10_prefactor_per_second_at_250_C": 19.9, "arrhenius_activation_energy_eV_at_250_C": {"r²SCAN+rVV10": 0.99, "rev-vdW-DF2": 0.89, "optB88-vdW": 1.27, "HSE06-D3(BJ)": 1.09, "ωB97M-V": 1.04}, "log10_rate_constant_per_second": {"r²SCAN+rVV10": [8.2, 10.4, 11.9, 13.0], "rev-vdW-DF2": [9.3, 11.4, 12.7, "at once"], "optB88-vdW": [4.8, 7.7, 9.7, 11.1], "HSE06-D3(BJ)": [7.0, 9.5, 11.2, 12.3], "ωB97M-V": [7.5, 9.9, 11.5, 12.6], "spread": [4.5, 3.7, 3.0, null]}}, "log10_share_of_sites_taken_if_it_did_not_react": {"r²SCAN+rVV10": [-4.0, -6.3, -7.8, -8.9], "rev-vdW-DF2": [-5.1, -7.2, -8.6, -9.6], "optB88-vdW": [-0.7, -3.6, -5.6, -7.0], "HSE06-D3(BJ)": [-2.8, -5.3, -7.0, -8.3], "ωB97M-V": [-3.3, -5.7, -7.4, -8.5], "spread": [4.4, 3.6, 3.0, 2.6]}}, "reactions": [{"equation": "O–H* + Si(OH)(OtBu)₃ → O–Si(OH)(OtBu)₂* + tBuOH", "vibrations": "calculated", "over_its_transition_state_from_the_bound_molecule": {"log10_prefactor_per_second_at_250_C": 11.8, "arrhenius_activation_energy_eV_at_250_C": {"r²SCAN+rVV10": 1.14, "rev-vdW-DF2": 1.11, "optB88-vdW": 1.08, "HSE06-D3(BJ)": 1.21, "ωB97M-V": 1.15}, "log10_rate_constant_per_second": {"r²SCAN+rVV10": [-1.8, 0.8, 2.6, 3.8], "rev-vdW-DF2": [-1.4, 1.1, 2.8, 4.1], "optB88-vdW": [-1.1, 1.4, 3.0, 4.3], "HSE06-D3(BJ)": [-2.6, 0.1, 2.0, 3.4], "ωB97M-V": [-1.9, 0.7, 2.5, 3.8], "spread": [1.5, 1.3, 1.0, 0.9]}}, "log10_reverse_rate_constant_per_second": {"r²SCAN+rVV10": [-1.7, 0.9, 2.7, 4.0], "rev-vdW-DF2": [-0.6, 1.8, 3.4, 4.6], "optB88-vdW": [-1.4, 1.1, 2.9, 4.1], "HSE06-D3(BJ)": [-2.5, 0.3, 2.2, 3.5], "ωB97M-V": [-2.6, 0.2, 2.1, 3.5], "spread": [2.0, 1.6, 1.3, 1.1]}, "desorption_of_its_by_product": {"log10_rate_constant_per_second": {"r²SCAN+rVV10": [12.7, "at once", "at once", "at once"], "rev-vdW-DF2": ["at once", "at once", "at once", "at once"], "optB88-vdW": [10.4, 11.9, 12.9, "at once"], "HSE06-D3(BJ)": [12.9, "at once", "at once", "at once"], "ωB97M-V": [11.7, 13.0, "at once", "at once"]}}, "log10_chance_that_a_colliding_molecule_reacts_before_it_leaves": {"r²SCAN+rVV10": [-10.0, -9.6, -9.4, -9.2], "rev-vdW-DF2": [-10.7, -10.3, -9.9, -9.6], "optB88-vdW": [-5.9, -6.4, -6.6, -6.8], "HSE06-D3(BJ)": [-9.6, -9.4, -9.2, -9.0], "ωB97M-V": [-9.4, -9.2, -9.0, -8.8], "spread": [4.8, 3.9, 3.3, 2.8]}, "log10_rate_per_site_per_second_if_it_were_the_only_reaction": {"r²SCAN+rVV10": [-5.8, -5.5, -5.3, -5.1], "rev-vdW-DF2": [-6.5, -6.1, -5.8, -5.6], "optB88-vdW": [-1.8, -2.2, -2.5, -2.7], "HSE06-D3(BJ)": [-5.4, -5.2, -5.0, -4.9], "ωB97M-V": [-5.2, -5.0, -4.9, -4.8], "spread": [4.7, 3.9, 3.3, 2.9]}}, {"equation": "OH* + Si(OH)(OtBu)₃ → C₁₂H₂₇O₄Si* + H₂O", "vibrations": "calculated and estimated", "over_its_transition_state_from_the_bound_molecule": {"log10_prefactor_per_second_at_250_C": 11.8, "log10_rate_constant_per_second": {"r²SCAN+rVV10": [-4.8, -1.6, 0.5, 2.1], "rev-vdW-DF2": [-4.5, -1.4, 0.7, 2.3], "optB88-vdW": [-5.1, -1.9, 0.3, 1.9], "HSE06-D3(BJ)": [-5.7, -2.4, -0.1, 1.6], "ωB97M-V": [-5.2, -2.0, 0.2, 1.8], "spread": [1.2, 1.0, 0.8, 0.7]}}, "log10_rate_per_site_per_second_if_it_were_the_only_reaction": {"r²SCAN+rVV10": [-8.7, -7.9, -7.3, -6.8], "rev-vdW-DF2": [-9.6, -8.6, -7.9, -7.4], "optB88-vdW": [-5.9, -5.5, -5.3, -5.1], "HSE06-D3(BJ)": [-8.5, -7.7, -7.1, -6.7], "ωB97M-V": [-8.5, -7.7, -7.1, -6.7], "spread": [3.7, 3.1, 2.6, 2.3]}}, {"equation": "Si(OH)(OtBu)₃ → C₁₂H₂₇O₄Si* + H*, by O–H scission, opening one of the face's Si–O bonds", "vibrations": "calculated and estimated", "over_its_transition_state_from_the_bound_molecule": {"log10_prefactor_per_second_at_250_C": 11.8, "log10_rate_constant_per_second": {"r²SCAN+rVV10": [-4.9, -1.7, 0.5, 2.0], "rev-vdW-DF2": [-4.5, -1.4, 0.7, 2.3], "optB88-vdW": [-5.2, -2.0, 0.2, 1.8], "HSE06-D3(BJ)": [-5.6, -2.3, 0.0, 1.6], "ωB97M-V": [-5.5, -2.2, 0.0, 1.7], "spread": [1.1, 0.9, 0.7, 0.7]}}, "log10_rate_per_site_per_second_if_it_were_the_only_reaction": {"r²SCAN+rVV10": [-8.8, -8.0, -7.4, -6.9], "rev-vdW-DF2": [-9.6, -8.6, -7.9, -7.4], "optB88-vdW": [-5.9, -5.6, -5.3, -5.2], "HSE06-D3(BJ)": [-8.4, -7.6, -7.1, -6.7], "ωB97M-V": [-8.8, -8.0, -7.3, -6.9], "spread": [3.7, 3.0, 2.6, 2.2]}}, {"equation": "O–H* + Si(OH)(OtBu)₃ → O–Si(OtBu)₃* + H₂O", "vibrations": "calculated and estimated", "over_its_transition_state_from_the_bound_molecule": {"log10_prefactor_per_second_at_250_C": 11.8, "log10_rate_constant_per_second": {"r²SCAN+rVV10": [-7.5, -3.8, -1.3, 0.5], "rev-vdW-DF2": [-6.9, -3.3, -0.9, 0.9], "optB88-vdW": [-6.7, -3.2, -0.8, 1.0], "HSE06-D3(BJ)": [-8.3, -4.4, -1.8, 0.1], "ωB97M-V": [-7.3, -3.7, -1.2, 0.6], "spread": [1.6, 1.2, 1.0, 0.9]}}, "log10_rate_per_site_per_second_if_it_were_the_only_reaction": {"r²SCAN+rVV10": [-11.5, -10.1, -9.2, -8.5], "rev-vdW-DF2": [-12.0, -10.6, -9.5, -8.8], "optB88-vdW": [-7.4, -6.8, -6.3, -6.0], "HSE06-D3(BJ)": [-11.1, -9.8, -8.9, -8.2], "ωB97M-V": [-10.6, -9.4, -8.6, -7.9], "spread": [4.6, 3.8, 3.2, 2.8]}}]}, "run_times": ["placing of the adsorbate's starts, by geometry alone: 11 s on 4 vCPUs (AMD EPYC).", "relaxations with a learned potential, and not DFT, 2 runs (154 atoms): 3 to 49 s each on one shared H100.", "anneals by molecular dynamics, and relaxations with a learned potential, and not DFT, 5 runs (139 to 154 atoms): 13 to 63 s each on one shared H100.", "search for poses with the learned potential PET-MAD-S 1.6.0 and D3 (154 atoms): 2,038 s on 16 vCPUs (AMD EPYC).", "r²SCAN+rVV10 relaxation, with the learned potential PET-MAD choosing the steps, 20 runs (109 to 154 atoms): 38 to 170 s each on 16 vCPUs (AMD EPYC, Intel Xeon).", "r²SCAN+rVV10 single point, with a search for lower electronic states, 26 runs (109 to 154 atoms): 52 to 550 s each on 16 vCPUs (AMD EPYC, Intel Xeon).", "r²SCAN+rVV10 relaxation of a molecule in the DFT code, with the learned potential PET-MAD choosing the steps (45 atoms): 44 s on 16 vCPUs (AMD EPYC).", "r²SCAN+rVV10 single point of a molecule in the DFT code, with a search for lower electronic states (45 atoms): 35 s on 16 vCPUs (AMD EPYC).", "search for the step's paths with the learned potential PET-MAD and D3(BJ), 4 runs (154 atoms): 4,137 to 5,402 s each on 16 vCPUs (AMD EPYC).", "first guesses at the step's saddles with the learned potential PET-MAD and D3(BJ), 4 runs (154 atoms): 564 to 925 s each on 16 vCPUs (AMD EPYC, Intel Xeon).", "searches for saddles and their ends with a learned potential, and not DFT, 12 runs (154 atoms): 48 to 296 s each on one shared H100.", "turning groups about their bonds, with no energies, 4 runs: 4 to 5 s each on 4 vCPUs (AMD EPYC).", "checks of the proposed structures with the learned potential PET-MAD and D3(BJ), 4 runs (154 atoms): 341 to 619 s each on 8 vCPUs (AMD EPYC).", "r²SCAN+rVV10 search for saddles and their ends in the DFT code, with the learned potential PET-MAD choosing the steps, 4 runs (154 atoms): 885 to 4,934 s each on 32 vCPUs (AMD EPYC, Intel Xeon).", "rev-vdW-DF2 single point, with a search for lower electronic states, 5 runs (109 to 154 atoms): 49 to 157 s each on 16 vCPUs (AMD EPYC, Intel Xeon).", "optB88-vdW single point, with a search for lower electronic states, 5 runs (109 to 154 atoms): 37 to 131 s each on 16 vCPUs (AMD EPYC, Intel Xeon).", "HSE06-D3(BJ) single point, with a search for lower electronic states, 4 runs (139 to 154 atoms): 187 to 1,962 s each on 16 vCPUs (AMD EPYC, Intel Xeon).", "ωB97M-V single point, with a search for lower electronic states, 4 runs (139 to 154 atoms): 1,298 to 2,060 s each on 16 vCPUs (Intel Xeon).", "rev-vdW-DF2 single point of a molecule in the DFT code, with a search for lower electronic states (45 atoms): 49 s on 16 vCPUs (Intel Xeon).", "optB88-vdW single point of a molecule in the DFT code, with a search for lower electronic states (45 atoms): 41 s on 16 vCPUs (Intel Xeon).", "HSE06-D3(BJ) single point of a molecule in the DFT code, with a search for lower electronic states (45 atoms): 77 s on 16 vCPUs (AMD EPYC).", "ωB97M-V single point of a molecule in the DFT code, with a search for lower electronic states (45 atoms): 485 s on 16 vCPUs (Intel Xeon).", "HSE06-D3(BJ) single point, with a search for lower electronic states (109 atoms): 16 s on one H200.", "ωB97M-V single point, with a search for lower electronic states (109 atoms): 30 s on one H200.", "rev-vdW-DF2 single points on 3 structures in the DFT code, with a search for lower electronic states (154 atoms): 218 s on 16 vCPUs (Intel Xeon).", "optB88-vdW single points on 3 structures in the DFT code, with a search for lower electronic states (154 atoms): 396 s on 16 vCPUs (Intel Xeon).", "HSE06-D3(BJ) single points on 3 structures in the DFT code, with a search for lower electronic states (154 atoms): 591 s on 16 vCPUs (AMD EPYC).", "ωB97M-V single points on 3 structures in the DFT code, with a search for lower electronic states (154 atoms): 6,910 s on 16 vCPUs (Intel Xeon).", "r²SCAN+rVV10 relaxation of a molecule in the DFT code, with the learned potential PET-MAD choosing the steps, 3 runs (3 to 15 atoms): 24 to 46 s each on 8 vCPUs (Intel Xeon).", "r²SCAN+rVV10 single point of a molecule in the DFT code, with a search for lower electronic states, 3 runs (3 to 15 atoms): 21 to 41 s each on 8 vCPUs (Intel Xeon).", "rev-vdW-DF2 single point of a molecule in the DFT code, with a search for lower electronic states, 3 runs (3 to 15 atoms): 18 to 27 s each on 8 vCPUs (AMD EPYC, Intel Xeon).", "optB88-vdW single point of a molecule in the DFT code, with a search for lower electronic states, 3 runs (3 to 15 atoms): 12 to 27 s each on 8 vCPUs (AMD EPYC, Intel Xeon).", "HSE06-D3(BJ) single point of a molecule in the DFT code, with a search for lower electronic states, 3 runs (3 to 15 atoms): 18 to 28 s each on 8 vCPUs (AMD EPYC, Intel Xeon).", "ωB97M-V single point of a molecule in the DFT code, with a search for lower electronic states, 3 runs (3 to 15 atoms): 55 to 104 s each on 8 vCPUs (AMD EPYC, Intel Xeon).", "rev-vdW-DF2 single points on 4 structures in the DFT code, with a search for lower electronic states, 3 runs (154 atoms): 205 to 1,070 s each on 16 vCPUs (AMD EPYC, Intel Xeon).", "optB88-vdW single points on 4 structures in the DFT code, with a search for lower electronic states, 3 runs (154 atoms): 188 to 210 s each on 16 vCPUs (AMD EPYC).", "HSE06-D3(BJ) single points on 4 structures in the DFT code, with a search for lower electronic states, 3 runs (154 atoms): 1,190 to 2,454 s each on 16 vCPUs (AMD EPYC, Intel Xeon).", "ωB97M-V single points on 4 structures in the DFT code, with a search for lower electronic states, 3 runs (154 atoms): 2,277 to 7,063 s each on 16 vCPUs (AMD EPYC, Intel Xeon).", "r²SCAN+rVV10 force constants by finite differences in the DFT code, 20 runs (45 to 154 atoms): 116 to 2,822 s each on 16 vCPUs (AMD EPYC, Intel Xeon).", "r²SCAN+rVV10 force constants by finite differences in the DFT code (15 atoms): 464 s on 8 vCPUs (AMD EPYC)."]}